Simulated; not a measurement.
{"formula": "Y4Ag2GaAl", "space_group": "R-3m", "property": "orbital make-up of the electronic states", "method": {"name": "r²SCAN, with Löwdin's projections of the states", "program": "our DFT code", "known_error": "In our tests on 61 crystals, our DFT code and VASP agreed within 0.05 eV on a centre and 1 point on a share nine times in ten, but another choice of orbitals often changes a share by 10 to 60% of itself, and typically moves a centre by 0.1 eV, or by 0.3 for an early metal's d and 0.7 for a metal's p."}, "notes": ["Our DFT code projects the states on free atoms' orbitals, made orthogonal by Löwdin's method, and our own script averages over energy, so counts and shares are approximate.", "A shell's centre is the mean energy of the middle 80% of its filled states, over all its element's atoms, and its marks are the means around their 10% and 90% points. Its count includes its share of the bonds, so a formally empty shell has one too.", "Energies are from the Fermi level, and states are counted down to −12 eV, or −17 for Y 4d, Ga 4s, Ga 4p and Al 3p. A shell may have gaps between its marks, so its centre is a mean and needn't be a level. Weight in a distant band can pull a mark far out, and the centre too.", "Densities of states are of both spins, and are converged to about 5%, except beside narrow peaks and in dips. Those at the Fermi level are averaged over about 0.1 eV, so beside a steep edge they take in its tail.", "The rest of the states lies in shells that aren't named, such as most elements' outer s, or in no orbital, as between the atoms. Most metals' empty p shells aren't projected on, so their neighbours' counts and shares take in part of that weight.", "The d shell of Y is wide enough to take in part of the neighbours' states, so its weight in the filled states and at the Fermi level can be too high."], "values": {"filled_shells": {"Y 4d": {"electrons_per_atom": 2.0, "centre_eV": -2.04, "lower_mark_eV": -5.3, "upper_mark_eV": -0.4}, "Ag 4d": {"electrons_per_atom": 9.7, "centre_eV": -5.23, "lower_mark_eV": -5.4, "upper_mark_eV": -4.8}, "Ga 4s": {"electrons_per_atom": 1.2, "centre_eV": -6.31, "lower_mark_eV": -7.1, "upper_mark_eV": -3.9}, "Ga 4p": {"electrons_per_atom": 2.7, "centre_eV": -1.71, "lower_mark_eV": -4.1, "upper_mark_eV": -0.5}, "Al 3p": {"electrons_per_atom": 2.7, "centre_eV": -1.77, "lower_mark_eV": -4.3, "upper_mark_eV": -0.5}}, "states_at_the_fermi_level_per_eV_per_atom": 0.58, "mean_states_per_eV_per_atom_in_ranges_from_the_fermi_level": {"−1.5 to 0 eV": 0.62, "−0.3 to 0 eV": 0.39, "0 to 0.3 eV": 0.82, "0 to 1.5 eV": 0.81}, "shares_at_the_fermi_level_percent": {"Y 4d": 81, "Ga 4p": 3, "Ag 4d": 3, "Al 3p": 3, "the rest": 10}, "states_at_the_fermi_level_per_eV_per_atom_of_its_element": {"Y 4d": 0.94, "Ag 4d": 0.071, "Ga 4s": 0.012, "Ga 4p": 0.16, "Al 3p": 0.12}}, "structure": {"cell": {"a": 5.12, "c": 25.112}, "sites": [["Y", "6c", 0, 0, 0.1227], ["Y", "6c", 0, 0, 0.3732], ["Ag", "6c", 0, 0, 0.2446], ["Ga", "3a", 0, 0, 0], ["Al", "3b", 0, 0, 0.5]], "relaxed_in": "r²SCAN", "starting_structure": "a calculated one from the Alexandria database"}, "ground_state": {"method": "r²SCAN", "program": "our DFT code", "energy_above_hull_meV_per_atom": 16, "magnetic_order": "none"}, "notes_on_the_results": {"notes": ["Within 1.5 eV of the Fermi level the density of states, per eV and atom and averaged over about 0.1 eV, is highest (1.21) at +1.25 eV. Within 1.5 eV of the Fermi level it is lowest (0.35) at −0.20 eV."]}, "run_times": {"this_property": ["Our DFT code, r²SCAN single point with density of states (8 atoms, 8×8×8 k-mesh, 15×15×15 k-mesh for the density of states): 20 s on 16 vCPUs (AMD EPYC)."]}}